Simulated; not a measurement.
{"film": "amorphous In–Ga–Zn oxide (In:Ga:Zn = 1:4:1)", "defect": "one added H", "method": "Plane-wave PAW DFT in VASP 6.6.1, with the potentials In_d, Ga_d_GW, Zn, O and H, at 450 eV, in a periodic amorphous cell of about 72 metal atoms, made self-consistent at the one k-point (¼, ¼, ¼). Each run begins with a rough one in PBEsol, which in a charged cell gives a BRMIX warning, as it starts from neutral atoms. Every run is a single point at a structure that r²SCAN relaxed in our DFT code, in a cell that a learned potential had quenched. A defect's structure is a minimum from a search about one site. It needn't be the lowest there, nor its charge the stable one. The cell has one defect for about 100 O, and a uniform background cancels any charge. Its O are matched to the perfect film's by the least movement, which also names any vacant site, and a distance from the defect is from the nearest of that site and its H. The O K edge is the absorption of X-rays by one O's 1s electron, in the dipole approximation, as the mean of three polarisations. The cell is made self-consistent, without spin, with a whole 1s electron or half of one taken from that O and from the cell, in the meta-GGA r²SCAN or LAK. With that density held, the empty levels are found at four special k-points. A line's energy is its level, plus the cost in total energy of the whole hole in the same functional, plus one constant for each method, which puts crystalline ZnO's highest peak at 537.6 eV, the median of seven published spectra, which span 1.1 eV. Lines are Gaussians, 1 eV wide at half height, and there are no vibrations or excitations of a second electron. Everything is for 528 to 548 eV. The edge is where the cross-section first reaches 0.25 Mb, the mean energy is weighted by it, and a peak is a maximum that stands out by 3% of the highest. An initial-state shift is the depth of r²SCAN's 1s level with no hole, less the mean in the perfect cell. For that, the levels of the half of the atoms that lie furthest from the defect are aligned with the perfect cell's. The O is the hydroxyl's, or at a vacancy the one within 4 Å whose level the vacancy changes most, up or down. It's compared with the O at the same site of the perfect film. A film's spectrum would be the mean over all its O. The initial-state shifts aren't corrected for the charged defect's periodic images or background. In, Ga and Zn count as bonded to O within 2.65, 2.35 and 2.5 Å, and to H within 2.45, 2.2 and 2.25, and H to O within 1.3.", "film's_making": "The film is modelled by 8 cubic, periodic and stoichiometric cells of 174 atoms, with no surface and no hydrogen of their own. A learned potential cooled each from a melt, at 10 K/ps from 1,900 to 700 K, at no pressure. r²SCAN relaxed the cells to zero pressure, though a cube keeps a shear stress of about 1 GPa, and aged them: it put a vacancy (neutral, and +2) or a proton at each O, or a hydride beside each metal atom, relaxed, undid that and relaxed again, and kept any form that was over 0.04 eV lower with no O–O or metal–metal bond. A wider search can still find lower ones. A sputtered or ALD film isn't made so, and its structure may differ.", "known_errors": "At three sites in r²SCAN with a whole hole, a 3×3×3 mesh in place of the four k-points changed the cross-section by 1% on average, and moved the edge and peaks by at most 0.1 eV, though a faint peak can come or go. No larger cell was tried, and no second code has repeated a spectrum.", "lab_check": "Six measured peaks of crystalline β-Ga₂O₃, In₂O₃ and Mg(OH)₂ were compared with our nearest ones. On the scale that we had fixed beforehand, from the highest peaks of ZnO and MgO, r²SCAN's with a whole hole were 1.0 eV off on average, or 30% of the peaks' spacing, which misses our bar of 15%. That matched different peaks of MgO, so after seeing the spectra we set the scale here on ZnO alone. On it the miss is 0.5 eV (15%) with a whole hole in either functional, which is no fresh test. Half a hole does as well on the oxides, but gives no separate first peak in the hydroxide. The heights weren't checked, and we found no measured spectrum of a film like these or of a defect.", "series": "O K edges: added H atoms in amorphous In–Ga–Zn oxide (In:Ga:Zn = 1:4:1)", "cell": {"name": "cell 8, site 73", "atoms_with_no_defect": "In12 Ga48 Zn12 O102", "side_Å": 12.8, "film's_density_g/cm³": 5.53}, "charge": "+1", "hydrogen_is": "a hydroxyl", "atoms_within_4_Å_of_the_defect_or_described_below,_by_their_numbers_in_this_cell,_xyz_in_Å": "H 174: 0.00 0.00 0.00; O 152: -0.49 0.84 -0.12; O 120: 0.92 -1.73 0.05; Ga 50: -1.99 0.62 -1.16; Zn 65: 0.83 2.29 0.48; O 163: 2.47 1.30 -0.06; O 171: 0.69 1.74 2.33; Ga 41: -0.42 -3.07 0.37; O 147: -3.13 -0.69 -0.49; Ga 21: 2.61 -1.73 0.87; O 157: -1.43 0.40 -2.89; O 123: 1.91 -0.48 -2.62; O 96: -1.89 -2.40 1.25; Ga 34: 2.43 1.18 -1.90; O 131: -2.11 -0.11 2.56; In 7: 1.16 -2.44 -2.06; Ga 12: -1.19 -1.64 2.83; Ga 39: 1.30 0.22 3.24; O 81: 1.00 1.90 -2.84; O 127: 0.61 -1.59 3.16; Ga 48: 0.37 0.19 -3.59; O 112: 2.86 -0.51 2.22; Ga 24: -3.32 -0.87 1.37; O 138: -0.50 -3.56 -1.38; In 11: -1.25 1.77 3.21; O 101: -3.10 2.11 -1.14", "about_this_form": ["The film doesn't go back once this defect is undone, so its changes include a lasting rearrangement."], "O": "atom 152", "is": "a hydroxyl's O", "neighbours_(and_how_many_O_each_metal_has)": "Ga at 1.84 Å (4 O), Zn at 2.05 Å (4 O); H at 0.981 Å", "from_the_defect_Å": 0.98, "in_the_perfect_film": "Ga at 1.80 Å (4 O), Zn at 1.91 Å (4 O), In at 2.39 Å (5 O)", "moved_from_there_Å": 0.83, "initial-state_shift_in_r²SCAN_eV": 0.79, "of_which_the_change_from_the_perfect_film_eV": 1.39, "absorption_in_the_perfect_film": {"cross-section_in_Mb_at_every_0.5_eV_from_528_eV": {"r²SCAN, whole hole": "0.00 0.00 0.00 0.00 0.00 0.02 0.07 0.20 0.45 0.74 0.93 0.90 0.79 0.71 0.71 0.83 0.94 0.86 0.67 0.62 0.67 0.61 0.52 0.46 0.43 0.42 0.43 0.40 0.39 0.41 0.44 0.43 0.40 0.38 0.40 0.42 0.41 0.38 0.37 0.35 0.34", "r²SCAN, half a hole": "0.00 0.00 0.00 0.00 0.01 0.03 0.09 0.19 0.33 0.59 0.84 0.87 0.81 0.76 0.77 0.95 1.14 1.04 0.81 0.84 0.88 0.78 0.69 0.64 0.58 0.55 0.50 0.47 0.49 0.51 0.50 0.50 0.47 0.47 0.48 0.47 0.47 0.45 0.41 0.37 0.37", "LAK, whole hole": "0.00 0.00 0.00 0.00 0.00 0.03 0.09 0.24 0.51 0.76 0.92 0.89 0.79 0.70 0.72 0.84 0.91 0.80 0.62 0.59 0.64 0.59 0.49 0.44 0.40 0.40 0.41 0.39 0.38 0.40 0.43 0.42 0.39 0.38 0.42 0.43 0.40 0.37 0.35 0.33 0.32"}, "peaks_in_eV_(and_Mb)": {"r²SCAN, whole hole": "533.2 (0.94), 536.0 (0.94), 538.0 (0.67), 543.1 (0.44), 545.5 (0.42)", "r²SCAN, half a hole": "533.3 (0.88), 536.1 (1.15), 537.9 (0.88), 542.5 (0.51)", "LAK, whole hole": "533.2 (0.93), 535.9 (0.91), 538.0 (0.64), 543.1 (0.44), 545.4 (0.43)"}, "edge_eV": {"r²SCAN, whole hole": 531.62, "r²SCAN, half a hole": 531.75, "LAK, whole hole": 531.52}, "mean_energy_eV": {"r²SCAN, whole hole": 538.46, "r²SCAN, half a hole": 538.74, "LAK, whole hole": 538.38}}, "absorption_with_the_defect": {"cross-section_in_Mb_at_every_0.5_eV_from_528_eV": {"r²SCAN, whole hole": "0.00 0.00 0.00 0.00 0.00 0.00 0.00 0.00 0.00 0.02 0.07 0.15 0.30 0.51 0.70 0.83 0.95 1.19 1.43 1.37 1.29 1.24 1.07 0.95 0.81 0.65 0.57 0.54 0.51 0.49 0.46 0.42 0.37 0.36 0.38 0.40 0.37 0.30 0.29 0.29 0.29", "r²SCAN, half a hole": "0.00 0.00 0.00 0.00 0.00 0.00 0.00 0.00 0.01 0.02 0.06 0.11 0.21 0.36 0.50 0.53 0.57 0.73 0.90 1.00 1.16 1.24 1.13 1.22 1.46 1.33 1.05 0.89 0.80 0.75 0.65 0.56 0.50 0.51 0.54 0.52 0.43 0.37 0.37 0.36 0.35", "LAK, whole hole": "0.00 0.00 0.00 0.00 0.00 0.00 0.00 0.00 0.00 0.02 0.08 0.15 0.28 0.49 0.73 0.91 1.03 1.20 1.39 1.33 1.22 1.19 1.06 0.91 0.76 0.63 0.55 0.53 0.51 0.47 0.44 0.41 0.37 0.34 0.35 0.39 0.38 0.32 0.29 0.29 0.28"}, "peaks_in_eV_(and_Mb)": {"r²SCAN, whole hole": "537.1 (1.43), 545.5 (0.40)", "r²SCAN, half a hole": "538.4 (1.24), 540.1 (1.47)", "LAK, whole hole": "537.1 (1.40), 545.7 (0.39)"}, "edge_eV": {"r²SCAN, whole hole": 533.87, "r²SCAN, half a hole": 534.14, "LAK, whole hole": 533.91}, "mean_energy_eV": {"r²SCAN, whole hole": 539.41, "r²SCAN, half a hole": 540.31, "LAK, whole hole": 539.37}}, "change_from_the_perfect_film_eV": {"edge": {"r²SCAN, whole hole": 2.25, "r²SCAN, half a hole": 2.39, "LAK, whole hole": 2.38}, "mean energy": {"r²SCAN, whole hole": 0.95, "r²SCAN, half a hole": 1.57, "LAK, whole hole": 0.98}}, "run_times": ["r²SCAN ground state, with core levels and field gradients, in VASP, 2 runs (174 to 175 atoms): 799 to 886 s each on 16 vCPUs (AMD EPYC).", "r²SCAN single point with a core hole, and its absorption at that density, in VASP, 2 runs (174 to 175 atoms): 2,443 to 2,465 s each on 16 vCPUs (AMD EPYC, Intel Xeon).", "r²SCAN single point with half a core hole, and its absorption at that density, in VASP, 2 runs (174 to 175 atoms): 2,344 to 2,631 s each on 16 vCPUs (AMD EPYC, Intel Xeon).", "LAK single point with a core hole, and its absorption at that density, in VASP, 2 runs (174 to 175 atoms): 2,324 to 3,075 s each on 16 vCPUs (AMD EPYC, Intel Xeon).", "LAK ground state, with core levels and field gradients, in VASP, 2 runs (174 to 175 atoms): 838 to 849 s each on 16 vCPUs (AMD EPYC)."]}